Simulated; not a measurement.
{"formula": "Cs2CrO4", "space_group": "Pnma", "property": "relaxed structure and ground state", "method": {"name": "PBE+D3", "program": "dft", "in_general": "The crystal is relaxed with density functional theory in a plane-wave PAW code, using PBE+D3, with spin. That is PBE, a GGA functional, with the D3(BJ) correction for dispersion forces. DFT starts from a learned potential's guess (PET-MAD or PET-OMat) where that lies near the starting structure, and from the starting structure too where the guess goes far. A few collinear magnetic orders are tried wherever a moment survives, and the relaxation keeps the starting symmetry unless such an order lowers it. All this is at 0 K, for perfectly ordered crystals, without zero-point energy, spin–orbit coupling or a Hubbard U."}, "values": {"volume_Å3_per_atom": 21.58, "density_g_per_cm3": 4.2, "formation_energy_eV_per_atom": -2.093, "band_gap_eV": 3.11, "least_direct_gap_eV": 3.13, "magnetic_order": "none"}, "structure": {"cell": {"a": 8.466, "b": 6.326, "c": 11.28}, "sites": [["Cs", "4c", 0.0141, 0.25, 0.1959], ["Cs", "4c", 0.3303, 0.25, 0.9116], ["Cr", "4c", 0.266, 0.25, 0.5796], ["O", "4c", 0.2081, 0.25, 0.4389], ["O", "4c", 0.4608, 0.25, 0.5866], ["O", "8d", 0.1961, 0.0355, 0.6456]], "relaxed_in": "PBE+D3", "starting_structure": "a measured one from the Crystallography Open Database", "before_relaxation": {"space_group": "Pnma", "cell": {"a": 8.363, "b": 6.226, "c": 11.135}, "sites": [["Cs", "4c", 0.019, 0.25, 0.2], ["Cs", "4c", 0.322, 0.25, 0.917], ["Cr", "4c", 0.242, 0.25, 0.583], ["O", "4c", 0.178, 0.25, 0.447], ["O", "4c", 0.433, 0.25, 0.583], ["O", "8d", 0.178, 0.039, 0.65]]}}, "measured": ["Measured at an unlisted temperature: a = 8.363 Å, b = 6.226 Å and c = 11.135 Å (Miller, Zeitschrift für Kristallographie, 1938; COD 1010443). Cells that old were often given in kX units, and so may be 0.2% too short. The relaxed volume is 4.2% larger. In the measured cell, the relaxed fractional coordinates put every atom within 0.27 Å of its measured place."], "notes_on_the_results": {"notes": ["Relaxed Cs₂CrO₄: space group Pnma, 28 atoms in the primitive cell, 21.58 Å³ per atom, 4.20 g/cm³", "Neighbours: Cs1 has 9 O at 3.00 to 3.40 Å. Cs2 has 10 O at 3.13 to 3.62 Å [1 more O at 3.83 Å]. Cr has 4 O (1 at 1.65 and 3 at 1.66 Å) [CrO₄ tetrahedron]. O1 has 1 Cr at 1.66 Å and 5 Cs (4 at 3.00 to 3.20 and 1 at 3.62 Å). O2 has 1 Cr at 1.65 Å and 4 Cs (1 at 3.13, 1 at 3.22 and 2 at 3.40 Å). O3 has 1 Cr at 1.66 Å and 5 Cs at 3.10 to 3.48 Å. The shortest Cs–Cr distance is 3.69 Å.", "DFT ends in this structure both from the starting structure and from a learned potential's guess.", "Formation energy: −2.093 eV per atom, from bcc Cs (space group Im-3m), antiferromagnetic bcc Cr (space group Im-3m) and O₂ molecules.", "Magnetism: no moments survive from a start with parallel spins.", "Band gap (PBE+D3): 3.11 eV, indirect, from a point near k = (0, 0.29, 0) to Γ. At their nearest, the two edges' k-points lie 0.29 Å⁻¹ apart. The least direct gap is 3.13 eV, at Γ. Here k is in the reciprocal axes of the conventional cell."]}, "run_times": {"this_calculation": ["The learned potential PET-OMat, first guess at the structure, which DFT may not use (28 atoms): 9 s on 4 vCPUs (AMD EPYC).", "PBE+D3 single point, 3 runs (28 atoms): from 58 s (18 k-points, spin-polarised) to 64 s (16 k-points, spin-polarised) on 4 vCPUs (AMD EPYC), summing to 3.1 min.", "PBE+D3 relaxation, 2 runs (28 atoms, 5 steps): 45 s (12 k-points) and 54 s (18 k-points) on 4 vCPUs (AMD EPYC).", "PBE+D3 single point with band energies, 2 runs (28 atoms, 18 k-points): 5 s (bands at 22 k-points) and 11 s (bands at 55 k-points) on 16 vCPUs (AMD EPYC).", "s-dftd3, D3 dispersion energies at several volumes (28 atoms): 1 s on 4 vCPUs (AMD EPYC).", "Together these used 24 vCPU-minutes."]}}